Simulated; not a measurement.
{"formula": "KCuUSe3", "space_group": "Cmcm", "property": "Bader charges", "method": {"name": "r²SCAN+rVV10, with Bader's analysis of the density", "program": "our DFT code", "known_error": "In our tests on over 100 crystals, our DFT code's and VASP's mean charges of an element differed by 0.01 e in the median, and by about 0.3 e at most, in perchlorates, where our DFT code's match a calculation with all the electrons."}, "notes": ["A Bader charge is not an oxidation state: in a salt it's usually smaller, and in an alloy it also counts how the atoms share the space.", "Our own script averages the atoms' charges, and gives any maximum of the density on a bond between two like atoms of a non-metal or metalloid to those atoms.", "The values leave out spin–orbit coupling.", "The remaining notes are on the crystal's structure and ground state.", "A partly filled 5f shell has several states in r²SCAN, and a calculation can end in one that is up to 0.1 eV per atom above the lowest, with another gap and another ranking of the magnetic orders.", "The ground state's moments on uranium are the spins alone, without the orbital moments that spin–orbit coupling brings. The real moments on uranium, and their order, may be quite different, or they may vanish.", "r²SCAN puts the filled 5f levels of uranium too high and the empty ones too low, so the real gap may be much wider than r²SCAN's.", "r²SCAN+rVV10 can choose the wrong magnetic order, or give one to a crystal that really has none."], "caution": "The crystal's structure or ground state is in some doubt; see the notes after the results.", "structure": {"cell": {"a": 4.09, "b": 14.267, "c": 10.7}, "sites": [["K", "4c", 0, 0.2547, 0.25], ["Cu", "4c", 0, 0.534, 0.25], ["U", "4a", 0, 0, 0], ["Se", "4c", 0, 0.9345, 0.25], ["Se", "8f", 0, 0.3694, 0.5645]], "relaxed_in": "r²SCAN+rVV10", "starting_structure": "a calculated one from the Materials Project"}, "values": {"mean_charges_e": {"K": 0.82, "Cu": 0.32, "U": 1.95, "Se": -1.03}, "mean_basin_volumes_Å3": {"K": 21.0, "Cu": 14.5, "U": 20.4, "Se": 33.4}}, "ground_state": {"method": "r²SCAN+rVV10", "program": "our DFT code", "energy_above_hull_meV_per_atom": 0, "magnetic_order": "ferromagnetic", "kind_of_order_is_decided_in_this_method": false}, "notes_on_the_results": {"notes": ["The remaining notes are on the crystal's structure and ground state.", "The magnetic order is undecided, since the lowest states are too close to rank with confidence."]}, "run_times": {"this_property": ["Our DFT code, r²SCAN+rVV10 single point with Bader charges (12 atoms, 144 k-points, spin-polarised): 3.7 min on 16 vCPUs (AMD EPYC)."]}}